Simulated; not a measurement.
{"formula": "RbAuSeS2", "space_group": "C2/c", "property": "band gap", "method": {"name": "HSE06, without phonons or spin–orbit coupling, but for the values that name the coupling", "program": "dft", "known_error": "In our tests on 150 semiconductors to which it gave 1 to 4 eV, HSE06 missed the measured gap by 0.3 eV on average, and was up to about 1 eV too narrow in ionic ones."}, "notes": ["HSE06's band edges were sought on its k-mesh, at points where the ground state's bands lie at or near their edges, and where its own levels pointed to a narrower gap. So a place that symmetry doesn't fix is usually taken from those bands, and is only rough.", "The change that spin–orbit coupling makes to the gap is from HSE06 made self-consistent with it.", "Coordinates of k are in the reciprocal axes of the conventional cell."], "values": {"band_gap_eV": 2.34, "gap_type": "indirect", "valence_top_at": "near k = (0.33, 1, 0.08)", "conduction_bottom_at": "zone-boundary point k = (0, 1, 0)", "least_direct_gap_eV": 2.55, "least_direct_gap_at": "near k = (0.37, 1, −0.38)", "band_gap_with_spin_orbit_eV": 2.33, "least_direct_gap_with_spin_orbit_eV": 2.52}, "structure": {"cell": {"a": 6.395, "b": 12.402, "c": 7.223, "beta": 106.45}, "sites": [["Rb", "4e", 0, 0.144, 0.25], ["Au", "4e", 0, 0.4225, 0.25], ["Se", "4e", 0, 0.8006, 0.25], ["S", "8f", 0.2431, 0.4121, 0.07]], "relaxed_in": "r²SCAN+rVV10", "starting_structure": "a calculated one, made by putting other elements into a structure from the Materials Project or the Crystallography Open Database and relaxing it with the learned potential PET-OMat"}, "ground_state": {"method": "r²SCAN+rVV10", "program": "dft", "energy_above_hull_meV_per_atom": 32, "band_gap_eV": 1.72, "band_gap_with_spin_orbit_eV": 1.71, "magnetic_order": "none"}, "run_times": {"this_property": ["HSE06 single point with band energies, 2 runs (10 atoms): 10 s (18 k-points, bands at 3 k-points) and 18 s (36 k-points, bands at 7 k-points) on 16 vCPUs (Intel Xeon).", "HSE06+SOC single point with band energies (10 atoms, 18 k-points, bands at 3 k-points): 85 s on 16 vCPUs (Intel Xeon).", "Together these used 30 vCPU-minutes."]}}